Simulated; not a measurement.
{"material": "amorphous In₅₅Ga₃₇W₈ oxide", "family": "amorphous oxide semiconductors", "design": {"base": "In", "second": "W", "second_percent": 8, "third": "Ga", "third_percent": 37, "fourth": null, "fourth_percent": 0}, "nominal_atomic_percent": {"Ga": 14.12, "In": 20.99, "O": 61.83, "W": 3.05}, "method": "One cell of this glass, which learned potentials quenched from the melt and DFT then relaxed. One cell's values scatter about the glass's. Springs kept the hot anions from pairing. So fast a quench leaves more disorder than a real glass has, and the composition may really crystallise or unmix. VASP then calculated the cells in r²SCAN+rVV10 at one k-point, without spin. A cell counts as relaxed if no force is over 0.15 eV/Å. A learned potential proposes how the ions follow a strain or a field, and directions in which it slides are pinned. That can leave one cell's modulus a fifth too high. The moduli are Voigt's averages, an upper bound. Neighbours are counted within 1.32 times the cation's usual distance to its three nearest anions, and their means are over the cations. The mean bond length averages each kind of bond's median. The formation energy is from the elements' crystals and molecules, whose runs had their own cutoff and k-meshes, with no correction. The electrons' responses are plain r²SCAN's. ε∞ is from our DFT code, by perturbation theory on a 3×3×3 mesh, with the cells as VASP had relaxed them. The ions' part of κ is VASP's, with Born charges from a finite field at one k-point. The spectrum is VASP's, of independent electrons on a 3×3×3 mesh, with the empty bands raised by HSE06's shift. Tauc's line is fitted where α is 30,000 to 200,000 per cm, and no gap is given where it ends well below the cells' lowest transitions. The index is at 633 nm, from our DFT code's ε∞, with that spectrum's dispersion.", "check_against_measurements": {"summary": "Against measurements on dense films and bulk glasses of oxides and oxynitrides, this method's mean error, and its root-mean-square error in a change, were: density 1% low and 5% (45 cases); Young's modulus 18% low and 21% (29 cases); index 1% high and 3% (34 cases); dielectric constant κ 3% low and 37% (76 cases); Tauc gap 13% low and 23% (31 cases, and 1 with no value). Over amorphous materials of all sorts, they were 1% high and 2% for 50 bond lengths, and 1% high and 13% for 53 coordination numbers. No formation energy or thermal conductivity was compared. Those cases had ε∞ from VASP's finite field at one k-point, so the index and κ with our DFT code's ε∞ haven't been compared with measurements.", "properties": {"density": {"bar": "met", "least_change_taken_as_resolved": "12%"}, "Young's modulus": {"bar": "missed, with an error in a change of 21% (23% among films), against a bar of 11% and 64% for predicting no change", "least_change_taken_as_resolved": "26%"}, "refractive index": {"bar": "missed, with an error in a change of 4.1% among films, against a bar of 3.5% and 19% for predicting no change", "least_change_taken_as_resolved": "7%"}, "dielectric constant κ": {"bar": "missed, with an error in a change of 37% (45% among films), against a bar of 15% and 90% for predicting no change", "least_change_taken_as_resolved": "57%"}, "mean bond length": {"bar": "missed, with an error in a change of 2.7% among films, against a bar of 2% and 22% for predicting no change", "least_change_taken_as_resolved": "4%"}, "mean coordination number": {"bar": "missed, with an error in a change of 13% (15% among films), against a bar of 10% and 69% for predicting no change", "least_change_taken_as_resolved": "17%"}}}, "atoms_in_the_cell": {"Ga": 14, "In": 20, "O": 60, "W": 3}, "density_g_per_cm3": 6.374, "youngs_modulus_gpa": 113.18, "mean_coordination": 5.27, "mean_bond_length_angstrom": 2.052, "formation_energy_ev_per_atom": -1.919, "static_dielectric_constant": 14.242, "refractive_index": 2.07, "tauc_gap_ev": 3.142, "bulk_modulus_gpa": 108.912, "shear_modulus_gpa": 42.652, "electronic_dielectric_constant": 4.102, "hse06_gap_between_levels_at_gamma_ev": 3.06, "failures": [], "structure_from_the_learned_potential": {"cubic_cell_side_angstrom": 10.807, "positions_angstrom": {"Ga": [[10.37, 7.149, 2.002], [2.439, 6.267, 5.997], [3.179, 5.104, 8.836], [8.867, 8.743, 8.127], [10.314, 10.559, 5.878], [0.951, 2.407, 2.475], [0.614, 4.609, 0.002], [7.905, 5.66, 3.282], [1.231, 10.771, 0.236], [7.323, 3.826, 6.022], [10.404, 4.659, 4.682], [6.888, 6.449, 6.762], [5.788, 8.842, 0.443], [4.992, 7.17, 9.123]], "In": [[8.872, 2.882, 0.08], [8.899, 9.859, 0.11], [2.437, 3.027, 5.833], [2.543, 9.896, 5.656], [5.538, 5.282, 0.83], [4.555, 7.35, 3.197], [10.748, 10.222, 2.671], [3.673, 10.496, 2.4], [0.439, 1.258, 8.366], [3.274, 2.57, 0.065], [6.181, 1.378, 0.928], [8.192, 1.018, 7.917], [10.36, 4.308, 7.734], [3.553, 10.421, 9.311], [2.144, 5.21, 2.79], [8.627, 1.999, 3.79], [2.402, 7.621, 0.471], [5.691, 9.413, 6.97], [8.406, 6.33, 10.144], [10.787, 7.614, 5.303]], "O": [[0.904, 8.49, 1.778], [6.163, 5.846, 2.706], [8.176, 10.562, 3.858], [1.175, 3.683, 4.153], [4.494, 3.201, 5.472], [10.332, 0.342, 0.733], [4.978, 5.15, 9.445], [3.025, 4.923, 7.043], [1.967, 1.174, 9.799], [6.385, 8.577, 2.552], [10.202, 5.218, 9.575], [0.469, 9.612, 4.547], [9.146, 8.877, 2.143], [4.14, 8.725, 1.346], [7.409, 4.437, 10.27], [1.081, 0.153, 6.75], [1.826, 0.533, 1.952], [2.138, 4.08, 9.914], [9.696, 10.603, 8.845], [1.969, 9.373, 10.179], [7.058, 1.944, 9.77], [6.719, 8.604, 5.23], [0.252, 6.286, 3.613], [7.951, 2.049, 1.739], [9.312, 8.176, 9.883], [9.207, 3.957, 6.083], [3.251, 6.078, 4.348], [9.656, 8.896, 6.47], [10.756, 3.206, 0.991], [6.936, 10.251, 0.504], [3.676, 6.146, 1.585], [5.248, 3.264, 0.397], [8.721, 7.325, 4.092], [3.226, 1.138, 4.833], [1.079, 2.943, 7.312], [5.184, 1.131, 2.932], [0.453, 5.648, 6.139], [8.207, 6.944, 7.925], [6.568, 4.749, 7.614], [9.133, 1.106, 5.992], [7.373, 9.885, 7.994], [3.776, 9.198, 4.044], [3.828, 10.2, 7.298], [0.999, 6.025, 1.073], [8.865, 6.162, 1.497], [1.894, 7.954, 6.222], [3.135, 6.884, 9.397], [4.505, 2.731, 8.76], [5.76, 0.434, 5.771], [10.568, 1.402, 3.439], [5.073, 9.025, 9.502], [6.284, 7.102, 10.646], [9.032, 4.186, 3.506], [4.23, 0.636, 0.359], [6.871, 2.511, 7.394], [9.622, 2.549, 8.907], [2.499, 3.27, 1.916], [7.096, 5.516, 5.201], [5.355, 7.333, 7.303], [6.793, 2.636, 4.596]], "W": [[5.107, 1.657, 4.722], [6.122, 3.448, 8.959], [7.705, 8.852, 3.725]]}}, "structure_relaxed_by_dft": {"cubic_cell_side_angstrom": 10.762, "positions_angstrom": {"Ga": [[10.325, 7.118, 2.0], [2.48, 6.263, 6.006], [3.139, 5.061, 8.797], [8.853, 8.711, 8.087], [10.275, 10.559, 5.81], [0.981, 2.386, 2.501], [0.595, 4.597, 0.022], [7.881, 5.619, 3.255], [1.192, 10.711, 0.217], [7.268, 3.825, 6.005], [10.376, 4.641, 4.673], [6.837, 6.481, 6.661], [5.741, 8.803, 0.417], [4.947, 7.124, 9.061]], "In": [[8.853, 2.833, 0.093], [8.85, 9.812, 0.096], [2.436, 2.99, 5.83], [2.541, 9.87, 5.62], [5.502, 5.249, 0.827], [4.558, 7.31, 3.196], [10.694, 10.184, 2.657], [3.644, 10.445, 2.395], [0.43, 1.272, 8.315], [3.254, 2.548, 0.075], [6.155, 1.361, 0.916], [8.145, 1.015, 7.898], [10.302, 4.323, 7.711], [3.517, 10.402, 9.255], [2.151, 5.185, 2.795], [8.604, 1.993, 3.791], [2.381, 7.59, 0.452], [5.658, 9.377, 6.954], [8.342, 6.297, 10.087], [0.004, 7.587, 5.303]], "O": [[0.894, 8.486, 1.749], [6.134, 5.82, 2.685], [8.172, 10.5, 3.907], [1.186, 3.654, 4.155], [4.483, 3.178, 5.457], [10.25, 0.373, 0.729], [4.94, 5.119, 9.414], [3.059, 4.877, 7.003], [1.943, 1.18, 9.758], [6.352, 8.558, 2.585], [10.148, 5.222, 9.549], [0.497, 9.562, 4.517], [9.089, 8.834, 2.151], [4.107, 8.684, 1.335], [7.372, 4.4, 10.222], [1.093, 0.221, 6.676], [1.809, 0.543, 1.932], [2.113, 4.054, 9.897], [9.677, 10.544, 8.805], [1.939, 9.322, 10.096], [7.023, 1.908, 9.714], [6.738, 8.45, 5.278], [0.286, 6.257, 3.605], [7.927, 2.017, 1.747], [9.286, 8.122, 9.851], [9.154, 3.98, 6.065], [3.26, 6.067, 4.341], [9.605, 8.892, 6.41], [10.722, 3.188, 1.028], [6.901, 10.197, 0.512], [3.659, 6.118, 1.571], [5.239, 3.236, 0.367], [8.724, 7.263, 4.078], [3.22, 1.13, 4.769], [1.076, 2.972, 7.308], [5.178, 1.115, 2.894], [0.478, 5.64, 6.139], [8.152, 6.925, 7.871], [6.52, 4.752, 7.585], [9.09, 1.155, 5.979], [7.338, 9.839, 7.985], [3.787, 9.149, 4.038], [3.818, 10.236, 7.251], [0.992, 6.017, 1.084], [8.816, 6.128, 1.486], [1.908, 7.947, 6.243], [3.085, 6.848, 9.34], [4.452, 2.701, 8.718], [5.778, 0.374, 5.678], [10.541, 1.377, 3.472], [5.025, 8.987, 9.427], [6.255, 7.067, 10.586], [9.019, 4.146, 3.475], [4.208, 0.615, 0.351], [6.811, 2.494, 7.355], [9.573, 2.552, 8.878], [2.539, 3.25, 1.939], [7.041, 5.487, 5.135], [5.26, 7.293, 7.232], [6.763, 2.641, 4.558]], "W": [[5.108, 1.646, 4.682], [6.073, 3.436, 8.922], [7.694, 8.791, 3.744]]}}, "run_times": ["r²SCAN response to a field in our DFT code, 4 runs (97 to 102 atoms): 29 to 36 s each on one H100."]}